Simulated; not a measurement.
{"formula": "CrOF3", "space_group": "P4_1", "property": "a calculation that gave no result", "of": {"calculation": "magnetocrystalline anisotropy", "settings": {"functional": "r2SCAN", "self-consistent": false}}, "method": {"name": "magnetocrystalline anisotropy, for the crystal as relaxed in r²SCAN+U (U = 1 eV on Cr)", "program": "dft"}, "notes": ["The remaining notes are on the crystal's structure and ground state.", "In our tests on five chlorides and bromides, the gap in r²SCAN with a U was up to 1.5 eV too narrow. We have tested no fluoride, whose gap may be several eV too narrow.", "r²SCAN+U can choose the wrong magnetic order, or give one to a crystal that really has none."], "structure": {"cell": {"a": 5.152, "c": 8.871}, "sites": [["Cr", "4a", 0.0713, 0.3883, 0], ["O", "4a", 0.1827, 0.5792, 0.4143], ["F", "4a", 0.0651, 0.8183, 0.6621], ["F", "4a", 0.0771, 0.6489, 0.1241], ["F", "4a", 0.2944, 0.5554, 0.8768]], "relaxed_in": "r²SCAN+U (U = 1 eV on Cr)", "starting_structure": "a calculated one from the Materials Project"}, "ground_state": {"method": "r²SCAN+U", "program": "dft", "energy_above_hull_meV_per_atom": 165, "magnetic_order": "ferromagnetic"}, "notes_on_the_results": {"notes": ["The anisotropy is not settled, since the spins' response to spin–orbit coupling comes out unstable. An unstable response may be the method's fault, or the calculated collinear order may be no minimum."]}, "run_times": {"this_calculation": ["r²SCAN single point with force-theorem magnetic anisotropy, stopped by an error, 3 runs (20 atoms, 75 k-points, spin-polarised): 31 to 47 s each on 16 vCPUs (AMD EPYC), summing to 1.9 min."]}}